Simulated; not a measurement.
{"formula": "La3AgC", "space_group": "C2/m", "property": "magnetic ground state among collinear orders", "method": {"name": "r²SCAN", "program": "dft", "known_error": "On metals with no moment on V to Ni or in an f shell in our tests, it told rightly whether a magnet has a net moment or is an antiferromagnet in 4 of 7, gave moments to 7 of 18 that have no magnetic order, and made weak magnets' moments several times too large. Its competing phases and elements may have used any of our builds. Put on one zero, their energies agreed within 0.13 meV per atom in nine of ten, but about one magnetic run in fifty ended in another state."}, "notes": ["The moments are spins alone, and a site's is that within a sphere whose radius is about 0.4 of its atom's shortest bond.", "A label such as La1 counts that element's sites, in the structure's order."], "caution": "Some of these results are doubtful; see the notes after them.", "structure": {"cell": {"a": 14.029, "b": 3.843, "c": 10.666, "beta": 105.73}, "sites": [["La", "4i", 0.1263, 0, 0.1949], ["La", "4i", 0.1674, 0, 0.6055], ["La", "4i", 0.3534, 0, 0.1036], ["Ag", "4i", 0.4645, 0, 0.6151], ["C", "4i", 0.2597, 0, 0.8515]], "relaxed_in": "r²SCAN", "starting_structure": "a calculated one from the Alexandria database"}, "values": {"magnetic_order": "antiferromagnetic", "kind_of_order_is_decided_in_this_method": true, "net_moment_μB_per_formula_unit": 0.0, "site_moments_μB": {"La1": [0.02, -0.02], "La2": [0.02, -0.02], "La3": [0.01, -0.01]}, "list_of_orders": [{"order": "the ground state's order (spins opposed in half of the La1–La2 pairs at 3.64 Å, half of the La2–La2 pairs at 4.15 Å and all at 4.58 Å)", "energy_meV_per_magnetic_atom": -5.9}, {"order": "spins opposed in half of the La1–La2 pairs at 3.64 Å, half of the La2–La2 pairs at 4.15 Å and none at 4.58 Å", "energy_meV_per_magnetic_atom": -5.4}, {"order": "spins opposed in all of the La2–La2 pairs at 4.15 Å and none at 4.58 Å", "energy_meV_per_magnetic_atom": -3.9}, {"order": "parallel spins", "energy_meV_per_magnetic_atom": 0}]}, "ground_state": {"method": "r²SCAN", "program": "dft", "energy_above_hull_meV_per_atom": null}, "notes_on_the_results": {"notes": ["By their coarse meshes of k-points, the list's energies can be several meV off.", "Spins are parallel out to 3.58 Å, and opposed in half of the La1–La2 pairs at 3.64 Å and in half of the La3–La3 pairs at 3.68 Å. Each spin is spread over several atoms or lies between them. The spin density's absolute value adds up to 0.89 μB per formula unit, and the moments within atomic spheres, without their signs, to 0.06. The state that counts as parallel spins has a net moment of 0.37 μB per formula unit, though part of that state's own spin density is opposed, so that its absolute value adds up to 0.76. DFT often gives a metal weak moments that the real one lacks, so this one's may not be real.", "This is the lowest state found from 15 collinear starts. The list's distances and energies, per La, are from rougher runs with fewer k-points, on the structure relaxed from parallel spins. With the two compared states relaxed and with the full k-points, this state lies 7.3 meV per La below parallel spins. Most of the moment lies outside the spheres of the atoms that count as magnetic, so these energies aren't couplings between those atoms' spins. The list leaves out the starts that lost their opposed spins, or that were compared only on other k-points, and some higher states.", "In its magnetic order, a distortion strains the crystal by up to 0.2% and shifts atoms by up to 0.01 Å, which is averaged out in the structure that is given."]}}